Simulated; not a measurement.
{"formula": "Na6Mg2(CO3)4(SO4)", "space_group": "Fd-3", "property": "spin–orbit splittings at the band edges", "method": {"name": "r²SCAN with spin–orbit coupling", "program": "dft", "known_error": "In our tests on 11 semiconductors with no atom heavier than tellurium, r²SCAN's split-off energies were typically 5% under the measured ones (in Carrier and Wei, arXiv:cond-mat/0403409), while its gaps are usually too narrow, and its spin splittings have had only one test against measurement (Sakano et al., arXiv:1205.3005)."}, "notes": ["The bands, and so the gap, were made self-consistent with spin–orbit coupling, with no atom moved.", "The crystal has an inversion, which with time reversal keeps every level twofold, so no band's spins are split.", "The remaining notes are on the crystal's structure and ground state.", "The gap in r²SCAN is typically 20 to 30% too narrow, by our tests."], "caution": "The crystal's structure or ground state is in some doubt; see the notes after the results.", "structure": {"origin_choice": 2, "cell": {"a": 13.843}, "sites": [["Na", "48f", 0.4074, 0.125, 0.125], ["Mg", "16c", 0, 0, 0], ["C", "32e", 0.218, 0.218, 0.218], ["S", "8b", 0.625, 0.625, 0.625], ["O", "32e", 0.437, 0.437, 0.437], ["O", "96g", 0.0172, 0.1031, 0.2759]], "relaxed_in": "r²SCAN", "starting_structure": "a measured one from the Crystallography Open Database"}, "values": {"r²SCAN_gap_without_the_coupling_eV": 5.29, "r²SCAN_gap_with_the_coupling_eV": 5.29, "valence_top_at": "Γ", "conduction_bottom_at": "Γ", "valence_spin_splitting_meV": 0, "valence_spin_splitting_coefficient_α_eV_Å": 0, "conduction_spin_splitting_meV": 0, "conduction_spin_splitting_coefficient_α_eV_Å": 0}, "ground_state": {"method": "r²SCAN", "program": "dft", "energy_above_hull_meV_per_atom": 0, "magnetic_order": "none"}, "notes_on_the_results": {"notes": ["Without the coupling, the valence edge at Γ is a threefold level. With it, the second pair of levels there lies under 1 meV lower than the first, and the third 3.1 meV lower. The closest fit to one threefold level has a split-off energy of 3.1 meV. That doesn't count as a value, since without the coupling another level lies only 155 meV beyond it, and may be among those pairs.", "Without the coupling, the conduction edge isn't a threefold level that lies clear of the other bands, so it gets no split-off energy.", "The remaining notes are on the crystal's structure and ground state.", "Learned potentials relaxed some other structures of this formula and put them higher, and DFT didn't calculate them, so one may still be lower."]}, "run_times": {"this_property": ["r²SCAN+SOC single point with band energies (58 atoms, 16 k-points, with a search for the band edges over many further k-points): 24 s on 16 vCPUs (AMD EPYC)."]}}